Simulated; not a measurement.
{"series": "Core levels after a step on bare Al(111): a precursor of Al dissociates at its bond to Me", "what_changes": "the rest of the precursor", "about": "These values are gathered from the members' own records, and the series may have further members that aren't given here. A pair of members is compared in the methods that have both. The methods disagree on it if two put it in opposite orders, each by more than any stated margin, and it's otherwise too close to tell if one is within that margin. Signs are counted likewise. A percentage is null where the mean size is within the margin. Agreement between methods doesn't show that they're right.", "quantities": [{"quantity": "Al 2p3/2 binding energy from the Fermi level, in eV", "methods_and_checks": ["Plane-wave PAW DFT in VASP 6.6.1, as the difference of total energies with and without a core hole, corrected on a surface for the hole's periodic images. Each functional takes the same structure, which r²SCAN+rVV10 in our DFT code relaxed, mostly from a learned potential's proposal. Each element's binding energies are tied to one measured line, so the functionals' agreement on their size shows little, and it's their changes between members that test them. The runs have a frozen core, and on our test molecules r²SCAN's 2p shifts of Al, Si, P and S were on average 6 to 7% larger than all-electron PySCF's, by up to 0.6 eV, and some metals' were off by as large a share or more. A small shift whose initial- and final-state parts nearly cancel can be off by a larger one. A member with unlike atoms of an element gives the sort that its note names. Unless the quantity names an element, that atom can be of another element from one member to the next, as the one that binds comes first. Outside metals each face has its own zero, its vacuum level, so a change of binding energy between faces includes that of their potentials, and spectra wouldn't show it as it stands. Members can differ in their site and coverage, and their own records have the known errors."], "members": [{"member": "AlMe₂(OiPr) monomer", "note": "2p3/2 of Al in C4H10AlO, bonded to O and C, and to 2 Al of the surface; its sort is unchecked against measurements", "r²SCAN": 72.96, "RPBE": 73.0, "PBEsol": 73.01}, {"member": "AlMe₃ monomer", "note": "2p3/2 of Al in C2H6Al, bonded to 2 C, and to Al of the surface; its sort is unchecked against measurements", "r²SCAN": 72.51, "RPBE": 72.54, "PBEsol": 72.56}], "agreement": {"margin": 0.1, "all methods": {"on_each_member's_sign": {"agree": 2, "disagree": 0}, "on_each_pair's_order": {"agree": 1, "disagree": 0}}, "RPBE against r²SCAN": {"on_each_member's_sign": {"agree": 2, "disagree": 0}, "on_each_pair's_order": {"agree": 1, "disagree": 0}, "mean_difference": 0.035, "mean_absolute_difference_as_percent_of_the_mean_size": 0.0, "mean_absolute_difference_in_changes_between_members_as_percent_of_their_mean_size": 2.2}, "PBEsol against r²SCAN": {"on_each_member's_sign": {"agree": 2, "disagree": 0}, "on_each_pair's_order": {"agree": 1, "disagree": 0}, "mean_difference": 0.05, "mean_absolute_difference_as_percent_of_the_mean_size": 0.1, "mean_absolute_difference_in_changes_between_members_as_percent_of_their_mean_size": 0.0}}}, {"quantity": "C 1s binding energy from the Fermi level, in eV", "methods_and_checks": ["Plane-wave PAW DFT in VASP 6.6.1, as the difference of total energies with and without a core hole, corrected on a surface for the hole's periodic images. Each functional takes the same structure, which r²SCAN+rVV10 in our DFT code relaxed, mostly from a learned potential's proposal. Each element's binding energies are tied to one measured line, so the functionals' agreement on their size shows little, and it's their changes between members that test them. The runs have a frozen core, and on our test molecules r²SCAN's 2p shifts of Al, Si, P and S were on average 6 to 7% larger than all-electron PySCF's, by up to 0.6 eV, and some metals' were off by as large a share or more. A small shift whose initial- and final-state parts nearly cancel can be off by a larger one. A member with unlike atoms of an element gives the sort that its note names. Unless the quantity names an element, that atom can be of another element from one member to the next, as the one that binds comes first. Outside metals each face has its own zero, its vacuum level, so a change of binding energy between faces includes that of their potentials, and spectra wouldn't show it as it stands. Members can differ in their site and coverage, and their own records have the known errors."], "members": [{"member": "AlMe₂(OiPr) monomer", "note": "1s of C in CH3, bonded to 3 H, and to Al of the surface; its sort is unchecked against measurements", "r²SCAN": 283.16, "RPBE": 283.22, "PBEsol": 283.29}, {"member": "AlMe₃ monomer", "note": "1s of C in CH3, bonded to 3 H, and to Al of the surface; its sort is unchecked against measurements", "r²SCAN": 283.09, "RPBE": 283.15, "PBEsol": 283.22}], "agreement": {"margin": 0.1, "all methods": {"on_each_member's_sign": {"agree": 2, "disagree": 0}, "on_each_pair's_order": {"agree": 0, "disagree": 0, "too_close_to_tell": 1}}, "RPBE against r²SCAN": {"on_each_member's_sign": {"agree": 2, "disagree": 0}, "on_each_pair's_order": {"agree": 0, "disagree": 0, "too_close_to_tell": 1}, "mean_difference": 0.06, "mean_absolute_difference_as_percent_of_the_mean_size": 0.0, "mean_absolute_difference_in_changes_between_members_as_percent_of_their_mean_size": null}, "PBEsol against r²SCAN": {"on_each_member's_sign": {"agree": 2, "disagree": 0}, "on_each_pair's_order": {"agree": 0, "disagree": 0, "too_close_to_tell": 1}, "mean_difference": 0.13, "mean_absolute_difference_as_percent_of_the_mean_size": 0.0, "mean_absolute_difference_in_changes_between_members_as_percent_of_their_mean_size": null}}}, {"quantity": "shift from the substrate's own line, of a surface atom that the species has changed, in eV", "methods_and_checks": ["Plane-wave PAW DFT in VASP 6.6.1, as the difference of total energies with and without a core hole, corrected on a surface for the hole's periodic images. Each functional takes the same structure, which r²SCAN+rVV10 in our DFT code relaxed, mostly from a learned potential's proposal. Each element's binding energies are tied to one measured line, so the functionals' agreement on their size shows little, and it's their changes between members that test them. The runs have a frozen core, and on our test molecules r²SCAN's 2p shifts of Al, Si, P and S were on average 6 to 7% larger than all-electron PySCF's, by up to 0.6 eV, and some metals' were off by as large a share or more. A small shift whose initial- and final-state parts nearly cancel can be off by a larger one. A member with unlike atoms of an element gives the sort that its note names. Unless the quantity names an element, that atom can be of another element from one member to the next, as the one that binds comes first. Outside metals each face has its own zero, its vacuum level, so a change of binding energy between faces includes that of their potentials, and spectra wouldn't show it as it stands. Members can differ in their site and coverage, and their own records have the known errors."], "members": [{"member": "AlMe₂(OiPr) monomer", "note": "2p3/2 of surface Al bonded to 9 Al, and to O of the species; its sort is unchecked against measurements", "r²SCAN": 0.51, "RPBE": 0.53, "PBEsol": 0.51}, {"member": "AlMe₃ monomer", "note": "2p3/2 of surface Al bonded to 6 Al, and to C of the species; its sort is unchecked against measurements", "r²SCAN": -0.08, "RPBE": -0.03, "PBEsol": -0.02}], "agreement": {"margin": 0.1, "all methods": {"on_each_member's_sign": {"agree": 1, "disagree": 0, "too_close_to_tell": 1}, "on_each_pair's_order": {"agree": 1, "disagree": 0}}, "RPBE against r²SCAN": {"on_each_member's_sign": {"agree": 1, "disagree": 0, "too_close_to_tell": 1}, "on_each_pair's_order": {"agree": 1, "disagree": 0}, "mean_difference": 0.035, "mean_absolute_difference_as_percent_of_the_mean_size": 11.9, "mean_absolute_difference_in_changes_between_members_as_percent_of_their_mean_size": 5.1}, "PBEsol against r²SCAN": {"on_each_member's_sign": {"agree": 1, "disagree": 0, "too_close_to_tell": 1}, "on_each_pair's_order": {"agree": 1, "disagree": 0}, "mean_difference": 0.03, "mean_absolute_difference_as_percent_of_the_mean_size": 10.2, "mean_absolute_difference_in_changes_between_members_as_percent_of_their_mean_size": 10.2}}}]}